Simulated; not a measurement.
{"defect": "interstitial O", "place": "2.3 Å into the Si from interface 1, Si(001) under Si₄O₅N₂", "stack": "Si₄O₅N₂ on Si(001)", "series": ["interstitial O in a stack of Si₄O₅N₂ on Si(001), by its depth at interface 1, Si(001) under Si₄O₅N₂"], "model": "The clean cell has 236 atoms and is 11.5 × 11.5 Å in the plane. It repeats 18 Å of Si and 11 Å of amorphous Si₄O₅N₂, with no vacuum. In the plane the Si has r²SCAN's lattice constant (a = 5.444 Å). The film is one small, fully bonded network of about 2.4 g/cm³, which stands in for the glass. The channel's atoms with one, two and three bonds to O or N number 4, 4 and 1 at interface 1, and 4, 5 and 3 at interface 2. The cell is one of 48 networks that were annealed by switching bonds under a model of springs, with six H atoms on chosen sorts of site. The learned potential PET-MAD relaxed the lowest, and r²SCAN chose among eight for a low energy, a clean gap, a small field in the channel and a usual density. The cell was aged until 47 anneals and pushes with PET-MAD proposed nothing that r²SCAN put 0.01 eV lower. r²SCAN then relaxed its atoms and its period. A real interface has many local structures, and this is only one.", "method": "Plane-wave PAW DFT in our DFT code, with waves that fade out about a cutoff of 510 eV and end at 561, the one k-point (¼, ¼, ¼) and 0.01 eV of Gaussian smearing. The meta-GGA r²SCAN and the screened hybrid HSE06 each relaxed all the atoms, at a fixed lattice. The learned potential PET-MAD, which knows no charge, relaxed 70 starts near this site and proposed 29 forms. Rough neutral single points, and then the relaxed states' orbitals, suggested which charges could be stable with the Fermi level between about -0.2 and 1.4 eV on HSE06's scale below. No charge past ±4 was tried, nor past ±2 in a cell that differs from the clean one only by an O atom or an added H. r²SCAN relaxed the likeliest forms, and some that were built by rule, with the charge +1, 0 or −2. In each charge that it held, it also relaxed any new form among the lowest two that another learned potential found from those forms and 32 or more distortions. That search had two rounds, whose starts and forms are counted together, repeats included. The second had more and other distortions, and handed up to twice as many forms to r²SCAN. HSE06 relaxed the lowest of them and further starts, with the charge +1 or 0. Each charge's lowest state was then solved again, in every functional, with a free spin and a search for lower electronic states. A charge counts only if it stays at the defect. Its periodic images are removed by this study's own solution of Komsa and Pasquarello's model, with a Gaussian charge and a fitted dipole between layers of calculated permittivity, lined up at the far atoms. As a check, HSE06 relaxed each state again in a cell of twice the area, without that search. A layer's band edges are calculated apart, in the same functional on a k-mesh, and lined up by the potential at its inner atoms. They are the bulk material's, and lack a thin layer's confinement, though a monolayer's are those of the lone sheet. A crystal's have r²SCAN's shift from spin–orbit coupling, which nothing else has, and a glass's lie in the tails of its bands. No energy has vibrations or temperature.", "known_errors": "Against 10 measured levels of dangling bonds at Si and SiC under SiO₂, HSE06 was 0.58 eV off on average (28% of the gap). That failed our check, as it did no better between like cases than predicting no change. On Si its +1/0 levels were on average 0.31 eV too low (28%), and its 0/−1 levels 0.13 eV too high (12%). On SiC those of a C adatom over a second-layer C, which may not be the measured centre, were 2.01 eV too high (62%). Against 46 measured levels of main-group defects in bulk crystals, placed in the middle of such stacks' channels, HSE06 gave a value for 43, and was 0.13 eV off on average (7% of the gap). That missed our marks, but beat predicting no change between like cases. Against 24 measured levels of transition metals placed likewise, HSE06 was 0.18 eV off on average (13% of the gap). That passed our check. Against 9 measured levels in insulators, which are less surely assigned, HSE06 gave a value for 7, and was 0.54 eV off on average (8% of the insulator's calculated gap), mostly too low. That missed our marks, but beat predicting no change between like cases. Against 36 measured valence offsets at insulators, HSE06 was 0.73 eV off on average (36% of their size), mostly too low. That missed our marks, but beat predicting no change between like cases. HSE06's isotropic hyperfine couplings were a median of 22% from 9 measured ones. That missed our marks, but beat predicting no change between like cases. A 4×4 k-mesh moved r²SCAN's formation energies of seven defects by up to 0.03 eV (about 1%) in a stack on Si that is 12 Å wide, and a Si vacancy's by 0.18 eV (about 5%) in one of 11 Å. The search for forms had one round unless the method says two, and it can miss a lower one, above all in a glass. After one round, a harder search put some charge over 0.1 eV lower in r²SCAN in 18 of 70 random defects, by 0.55 eV on average (19% of those formation energies) and up to 1.3. After two, a third round did so in 8 of 50 others, by 0.47 eV on average (23% of those formation energies) and up to 1.0. A state with fewer than two unpaired electrons had our DFT code's light search for lower electronic states, and its standard one lowered none of 180 such states. In 139 defects, VASP's r²SCAN levels on the same structures differed by 0.02 eV on average (0.8% of the first layer's HSE06 gap).", "notes": ["None of the other charges that were tried gave HSE06 a deep level in that range. This cell can't show a shallow level."], "conventions": "Edges, levels and orbitals count from each functional's own valence edge of Si, where that layer comes nearest to the defect. A formation energy has the Fermi level there, and exchanges atoms with O₂ molecules. Atoms keep their numbers in the clean stack. The near atoms' places count from the defect's centre, with z across the layers. Each is at its periodic image nearest that, so a bond may cross the cell's edge. An IAO charge is an atom's charge in our DFT code's intrinsic atomic orbitals.", "band_edges_eV": {"HSE06": {"Si": {"valence": 0.0, "conduction": 1.13}, "amorphous Si₄O₅N₂": {"valence": -2.5, "conduction": 3.5}}, "HISS": {"Si": {"valence": 0.0, "conduction": 1.41}, "amorphous Si₄O₅N₂": {"valence": -2.83, "conduction": 4.04}}, "TASK": {"Si": {"valence": 0.0, "conduction": 1.0}, "amorphous Si₄O₅N₂": {"valence": -2.38, "conduction": 4.24}}, "r²SCAN": {"Si": {"valence": 0.0, "conduction": 0.76}, "amorphous Si₄O₅N₂": {"valence": -2.1, "conduction": 2.93}}, "G₀W₀ from HSE06, in the bulk crystal, on HSE06's scale, with no like correction to the defect's levels": {"known_error": "G₀W₀'s edges aren't shown to be better than the hybrids'. It has no vertex terms or vibrations, its gap of Si is 1.41 eV, or 26% over the 1.12 measured at room temperature, and a start from r²SCAN made seven crystals' gaps 6 to 15% narrower.", "Si": {"valence": -0.55, "conduction": 0.86}}}, "lowest held charges as the Fermi level rises through the gap of Si": {"HSE06": ["0"], "HISS": ["0"], "TASK": ["0"], "r²SCAN": ["0"]}, "charge_states": [{"charge": "0", "formation_energy_eV": {"HSE06": -3.11, "HISS": -3.42, "r²SCAN": -3.25}, "in_HSE06": {"net_spin_moment_mu_B": 0, "atoms": [{"atom": "O237", "bonds_angstrom": {"Si102": 1.627, "Si94": 1.636}, "bond_angles_degrees": [143.3], "iao_charge": -0.9}, {"atom": "Si94", "bonds_angstrom": {"O237": 1.636, "Si104": 2.326, "Si84": 2.36, "Si82": 2.376}, "bond_angles_degrees": [92.0, 109.3, 110.3, 113.1, 114.4, 116.9], "iao_charge": 0.57, "iao_charge_in_the_clean_stack": 0.01}, {"atom": "Si102", "bonds_angstrom": {"O237": 1.627, "Si110": 2.344, "Si111": 2.351, "Si95": 2.356}, "bond_angles_degrees": [99.5, 99.6, 104.0, 111.3, 114.8, 127.4], "iao_charge": 0.48, "iao_charge_in_the_clean_stack": -0.08}], "new_bonds_angstrom": {"Si94–O237": 1.64, "Si102–O237": 1.63}, "broken_bonds_angstrom": {"Si94–Si102": 3.1}, "largest_move_of_a_host_atom_angstrom": {"within 5 Å": 0.37, "beyond": 0.13}, "included_correction_for_periodic_images_eV": 0.0, "near_atoms_angstrom": {"O237": [0.0, 0.0, 0.0], "Si102": [0.1, -1.57, 0.43], "Si94": [0.07, 1.02, -1.28], "Si104": [0.12, 2.89, 0.11], "Si110": [-2.0, -2.04, 1.35], "O207": [1.71, 1.33, 2.48], "Si111": [2.21, -2.07, 1.34], "Si82": [-1.85, 0.75, -2.65], "Si95": [0.08, -3.08, -1.38], "Si84": [2.02, 0.79, -2.6], "O224": [-2.28, -1.0, 2.6], "Si113": [1.95, 2.74, 1.62], "Si112": [-1.87, 2.98, 1.34], "O223": [-0.2, -0.13, 3.86], "Si101": [-3.73, -1.44, -0.13], "Si91": [-3.76, 0.63, -1.27], "Si160": [0.81, 1.14, 3.84]}}, "change of HSE06's formation energy in a cell of twice the area, eV": -0.03, "higher_forms_without_the_electronic_search": {"r²SCAN": [{"eV_higher": 0.23, "net_spin_moment_mu_B": 0, "new_bonds_angstrom": {"Si82–O237": 1.62, "Si94–O237": 1.62}, "broken_bonds_angstrom": {"Si82–Si94": 3.19}}, {"eV_higher": 0.29, "net_spin_moment_mu_B": 0, "new_bonds_angstrom": {"Si104–O237": 1.66, "Si112–O237": 1.64}, "broken_bonds_angstrom": {"Si104–Si112": 2.9}}, {"eV_higher": 0.36, "net_spin_moment_mu_B": 0, "new_bonds_angstrom": {"Si94–O237": 1.62, "Si104–O237": 1.63}, "broken_bonds_angstrom": {"Si94–Si104": 3.17}}, {"eV_higher": 1.87, "net_spin_moment_mu_B": 0, "new_bonds_angstrom": {"Si104–H119": 1.59, "Si112–O237": 1.57}, "broken_bonds_angstrom": {"Si104–Si112": 2.83}}]}}], "charges_tried_and_not_held": {"HSE06": {"+1": "a hole lay in the stack's own filled states, wholly or in part"}, "r²SCAN": {"+1": "a hole lay in the stack's own filled states, wholly or in part"}}, "agreement_of_the_functionals": {"formation_energies_of_one_sign": "1 of 1"}, "run_times": ["r²SCAN relaxation in our DFT code, 11 runs (236 to 237 atoms): 60 to 373 s each on 16 vCPUs (AMD EPYC, AMD EPYC 9755, Intel Xeon, Intel Xeon 6975P-C).", "search of the defect's forms with the learned potential PET-MAD, 2 runs (237 atoms): 304 to 393 s each on 16 vCPUs (Intel Xeon).", "r²SCAN single point with a search for lower states in our DFT code, 2 runs (236 to 237 atoms): 93 to 298 s each on 16 vCPUs (AMD EPYC, Intel Xeon).", "r²SCAN rough single points on the proposed forms in our DFT code, 6 runs (237 atoms): 39 to 159 s each on 16 vCPUs (AMD EPYC, Intel Xeon, Intel Xeon 6975P-C).", "relaxations with a learned potential, and not DFT, 2 runs (237 atoms): 7 to 10 s each on one shared H100.", "HSE06 relaxation in our DFT code, 3 runs (236 to 237 atoms): 245 to 581 s each on 16 vCPUs (AMD EPYC, Intel Xeon 6975P-C).", "HSE06 single point with a search for lower states in our DFT code (236 atoms): 29 s on one H200.", "HSE06 single point with a search for lower states in our DFT code (237 atoms): 513 s on 32 vCPUs (AMD EPYC).", "HISS single point with a search for lower states in our DFT code (237 atoms): 735 s on 32 vCPUs (AMD EPYC 9755).", "HISS single point with a search for lower states in our DFT code (236 atoms): 48 s on one H200.", "TASK single point with a search for lower states in our DFT code, 2 runs (236 to 237 atoms): 90 to 117 s each on 16 vCPUs (AMD EPYC).", "HSE06 relaxation in our DFT code (472 atoms): 36 s on one H200.", "HSE06 relaxation in our DFT code (473 atoms): 885 s on 32 vCPUs (AMD EPYC 9755)."]}